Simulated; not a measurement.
{"formula": "InS", "space_group": "R3m", "property": "lattice thermal conductivity", "of": {"temperature_K": 300}, "method": {"name": "the phonons' Boltzmann equation with three-phonon, four-phonon and isotope scattering, and wave-like tunnelling between branches, on forces from r²SCAN+rVV10", "program": "The DFT code, phono3py 4.13 and FourPhonon 1.3, with our own scripts for the force constants", "known_error": "In our test of r²SCAN+rVV10 near 300 K on 14 crystals of layers or chains, and none of molecules, it was typically a factor of 1.4 from the measured value, and mostly too high."}, "notes": ["The conductivity is a mean over directions, for the perfect lattice as it is at 0 K, whether or not that survives to this temperature.", "The force constants were fitted to the forces in 150 randomly displaced supercells, with Born charges found by perturbation theory with r²SCAN.", "Across weak bonds the value is the least sure: in three layered crystals, other random supercells moved it by 11 to 24%, and the ratio of the best direction to the worst by up to 37%.", "The strongest bonds set the cubic forces' share, which says little of a loosely held atom.", "The carriers' medians are weighted by the heat that each mode carries, and that of the free path needn't be the product of the other two. These medians follow whichever modes still carry the heat, so more scattering can raise them.", "The carriers' speed along a direction is only its part that way, and the figures that name no direction are of the mean.", "Branches are counted from the lowest at each wavevector.", "The phonons' mesh has 3,969 wavevectors, and a listed mode's share of the heat is that of all its equivalent wavevectors together. The modes nearest Γ also stand for the longer waves that the mesh misses, so their shares, and those of the lowest frequencies, depend on the mesh.", "The grains' walls are taken to scatter every phonon. The values by axis within one grain include tunnelling.", "An element's sites are numbered in the order in which the structure lists them.", "Wavevectors q are in the reciprocal axes of the conventional cell.", "The remaining notes are on the crystal's structure and ground state.", "The gap in r²SCAN+rVV10 is typically 20 to 30% too narrow, by our tests."], "values": {"conductivity_W_per_m_K": 11, "conductivity_by_axis_W_per_m_K": {"a": 16, "b": 16, "c": 2.1}, "isotopically_pure_conductivity_W_per_m_K": 11, "conductivity_in_100_nm_grains_W_per_m_K": 5.9, "conductivity_by_axis_within_one_100_nm_grain_W_per_m_K": {"a": 8.4, "b": 8.4, "c": 0.97}, "frequency_below_which_heat_is_carried_in_100_nm_grains_cm-1": {"50%": 62, "90%": 99}, "percent_of_heat_by_the_lowest_three_branches_in_100_nm_grains": 62, "lattice_thermal_diffusivity_mm2_per_s": 7.8, "isochoric_heat_capacity_MJ_per_m3_K": 1.45, "heat_carriers": {"median_free_path_nm": 77, "median_speed_km_per_s": 1.8, "median_lifetime_ps": 39, "percent_of_heat_capacity_that_carries_half_the_heat": 2.8}, "heat_carriers_along_the_best_direction": {"median_speed_km_per_s": 1.5, "median_lifetime_ps": 38, "percent_of_heat_capacity_that_carries_half_the_heat": 2.0}, "heat_carriers_along_the_worst_direction": {"median_speed_km_per_s": 1.0, "median_lifetime_ps": 75, "percent_of_heat_capacity_that_carries_half_the_heat": 0.23}, "frequency_below_which_heat_is_carried_cm-1": {"50%": 50, "90%": 91}, "percent_of_heat_by_frequency_cm-1": {"0 to 20": 11, "20 to 40": 29, "40 to 60": 21, "60 to 80": 20, "80 to 100": 13, "100 to 120": 3, "over 120": 3}, "percent_of_heat_by_branch": {"1": 14, "2": 30, "3": 28, "4": 14, "5": 10, "6": 0, "7 to 12": 3}, "modes_that_carry_the_most_heat": [{"branch": 2, "at": "q = (1/21, 0, 0)", "equivalent_wavevectors": 6, "frequency_cm-1": 10, "speed_km_per_s": 2.2, "lifetime_ps": 820, "percent_of_heat": 4.3}, {"branch": 3, "at": "q = (1/21, 0, 0)", "equivalent_wavevectors": 6, "frequency_cm-1": 20, "speed_km_per_s": 4.2, "lifetime_ps": 170, "percent_of_heat": 3.3}, {"branch": 3, "at": "q = (0, 1/21, 1/3)", "equivalent_wavevectors": 6, "frequency_cm-1": 21, "speed_km_per_s": 3.7, "lifetime_ps": 140, "percent_of_heat": 1.9}, {"branch": 3, "at": "q = (1/21, 1/21, 1/3)", "equivalent_wavevectors": 12, "frequency_cm-1": 35, "speed_km_per_s": 3.6, "lifetime_ps": 83, "percent_of_heat": 1.7}, {"branch": 3, "at": "q = (1/21, 1/21, 0)", "equivalent_wavevectors": 6, "frequency_cm-1": 33, "speed_km_per_s": 3.8, "lifetime_ps": 140, "percent_of_heat": 1.6}, {"branch": 3, "at": "q = (1/21, 0, 1/3)", "equivalent_wavevectors": 6, "frequency_cm-1": 23, "speed_km_per_s": 3.9, "lifetime_ps": 90, "percent_of_heat": 1.3}, {"branch": 3, "at": "q = (2/21, 1/21, 0)", "equivalent_wavevectors": 12, "frequency_cm-1": 49, "speed_km_per_s": 3.4, "lifetime_ps": 58, "percent_of_heat": 0.9}, {"branch": 3, "at": "q = (0, 0, 1/3)", "equivalent_wavevectors": 2, "frequency_cm-1": 12, "speed_km_per_s": 2.6, "lifetime_ps": 300, "percent_of_heat": 0.8}], "heat_capacity_weighted_anharmonic_linewidth_percent_of_frequency": 0.67, "cubic_forces_at_classical_thermal_displacements_percent_of_harmonic": 19, "four_phonon_percent_of_heat_carrying_phonons_scattering": 14, "tunnelling_percent_of_conductivity": 0}, "structure": {"cell": {"a": 3.869, "c": 24.354}, "sites": [["In", "3a", 0, 0, 0], ["In", "3a", 0, 0, 0.1146], ["S", "3a", 0, 0, 0.2853], ["S", "3a", 0, 0, 0.4959]], "relaxed_in": "r²SCAN+rVV10", "starting_structure": "a calculated one from the Open Quantum Materials Database"}, "ground_state": {"method": "r²SCAN+rVV10", "program": "dft", "energy_above_hull_meV_per_atom": 14, "magnetic_order": "none"}, "notes_on_the_results": {"notes": ["The conductivity would be 23% higher without four-phonon scattering, and 13% lower in the relaxation-time approximation.", "Our own correction for the longest sound waves, which phono3py's mesh samples poorly, gives 7% of the conductivity.", "By the fitted force constants, the lowest optical mode at Γ is 48 cm⁻¹, moving the atoms mostly perpendicular to c, with 82% of its kinetic energy on In (41% on In1 and 41% on In2) and 18% on S; and the lowest mode of the waves that double the cell, at q = (0, 0, 3/2), is 22 cm⁻¹, moving the atoms mostly perpendicular to c, with 79% of its kinetic energy on In (43% on In1 and 36% on In2) and 21% on S (11% on S1). Under 40 cm⁻¹ the fit can be off by tens of cm⁻¹, and can hide a weak instability. A mode can be low because its atoms are heavy, so these shares needn't show which atom is held most loosely.", "A separate calculation of its harmonic spectrum, by frozen waves, found no imaginary mode at its own wavevectors.", "The remaining notes are on the crystal's structure and ground state.", "The crystal lies 14 meV per atom above another structure of this formula, a measured one (COD 1540925) in space group Pnnm."]}, "run_times": {"this_property": ["Drawing of randomly displaced supercells: 1 s on 4 vCPUs (AMD EPYC).", "r²SCAN+rVV10 single point, 56 runs: from 6 s (32 atoms, 12 k-points) to 16 s (32 atoms, 24 k-points) on 16 vCPUs (AMD EPYC), summing to 8.3 min.", "r²SCAN+rVV10 single point, 98 runs: from 9 s (20 atoms, 10 k-points) to 20 s (24 atoms, 12 k-points) on 4 vCPUs (AMD EPYC), summing to 23 min.", "r²SCAN DFPT permittivity and Born charges with their ground state (4 atoms, 256 k-points, 1,372-point k-mesh for the density and further k-points of its own for the field's response): 77 s on 4 vCPUs (AMD EPYC).", "phono3py and FourPhonon, phonon Boltzmann transport with three-phonon scattering and randomly sampled four-phonon processes, after a fit of force constants to given forces (4 atoms, 3,969 three-phonon q-points): 5.5 min on 16 vCPUs (AMD EPYC).", "Together these used 5.3 vCPU-hours."]}}